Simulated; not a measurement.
{"formula": "K3GeSe3", "space_group": "C2/m", "property": "orbital make-up of the electronic states", "method": {"name": "r²SCAN+rVV10, with Löwdin's projections of the states", "program": "our DFT code", "known_error": "In our tests on 61 crystals, our DFT code and VASP agreed within 0.05 eV on a centre and 1 point on a share nine times in ten, but another choice of orbitals often changes a share by 10 to 60% of itself, and typically moves a centre by 0.1 eV, or by 0.3 for an early metal's d and 0.7 for a metal's p."}, "notes": ["Our DFT code projects the states on free atoms' orbitals, made orthogonal by Löwdin's method, and our own script averages over energy, so counts and shares are approximate.", "A shell's centre is the mean energy of the middle 80% of its filled states, over all its element's atoms, and its marks are the means around their 10% and 90% points. Its count includes its share of the bonds, so a formally empty shell has one too.", "Energies are from the valence-band top, and states are counted down to −17 eV. A shell may have gaps between its marks, so its centre is a mean and needn't be a level. Weight in a distant band can pull a mark far out, and the centre too.", "The shares of the highest filled and the lowest empty state are means over any states that are degenerate with them. Those within 0.3 eV can differ, since a flatter band nearby can outweigh that state.", "The rest of the states lies in shells that aren't named, such as most elements' outer s, or in no orbital, as between the atoms. Most metals' empty p shells aren't projected on, so their neighbours' counts and shares take in part of that weight.", "These states are calculated without spin–orbit coupling, which would split Se 4p.", "The remaining notes are on the crystal's structure and ground state.", "The gap in r²SCAN+rVV10 is typically 20 to 30% too narrow, by our tests."], "caution": "The crystal's structure or ground state is in some doubt; see the notes after the results.", "values": {"filled_shells": {"K 3p": {"electrons_per_atom": 6.0, "centre_eV": -13.42, "lower_mark_eV": -13.6, "upper_mark_eV": -13.2}, "Ge 4s": {"electrons_per_atom": 1.3, "centre_eV": -8.73, "lower_mark_eV": -13.0, "upper_mark_eV": -5.3}, "Ge 4p": {"electrons_per_atom": 2.4, "centre_eV": null, "lower_mark_eV": null, "upper_mark_eV": -1.7}, "Se 4p": {"electrons_per_atom": 4.9, "centre_eV": -1.36, "lower_mark_eV": -3.6, "upper_mark_eV": -0.4}}, "shares_within_0.3_eV_of_the_valence_band_top_percent": {"Se 4p": 83, "Ge 4p": 9, "Ge 4s": 3, "the rest": 5}, "shares_within_0.3_eV_of_the_conduction_band_bottom_percent": {"Se 4p": 45, "Ge 4s": 32, "Ge 4p": 2, "the rest": 21}, "shares_of_the_highest_filled_state_percent": {"Se 4p": 81, "Ge 4p": 12, "Ge 4s": 2, "the rest": 5}, "shares_of_the_lowest_empty_state_percent": {"Se 4p": 42, "Ge 4s": 32, "Ge 4p": 2, "the rest": 24}}, "structure": {"cell": {"a": 9.008, "b": 12.758, "c": 8.384, "beta": 116.49}, "sites": [["K", "4e", 0.25, 0.25, 0], ["K", "4h", 0, 0.1617, 0.5], ["K", "4i", 0.2887, 0, 0.3189], ["Ge", "4i", 0.3835, 0, 0.8483], ["Se", "4i", 0.1286, 0, 0.8673], ["Se", "8j", 0.0986, 0.3484, 0.3032]], "relaxed_in": "r²SCAN+rVV10", "starting_structure": "a calculated one from the Materials Project"}, "ground_state": {"method": "r²SCAN+rVV10", "program": "our DFT code", "energy_above_hull_meV_per_atom": 0, "magnetic_order": "none"}, "notes_on_the_results": {"notes": ["Part of Ge 4p lies far down, among the s bands, which pull its lower mark down to −11.8 eV, and can pull its centre too, which comes out at −4.57 eV, so neither is given as a value.", "The highest energy at which K 3p holds most of the states is −13.22 eV, and the next band begins 0.15 eV above that.", "The remaining notes are on the crystal's structure and ground state.", "Learned potentials relaxed some other structures of this formula and put them higher, and DFT didn't calculate them, so one may still be lower."]}, "run_times": {"this_property": ["Our DFT code, r²SCAN+rVV10 single point with density of states (14 atoms, 4×4×4 k-mesh, 8×8×8 k-mesh for the density of states): 48 s on 16 vCPUs (AMD EPYC)."]}}